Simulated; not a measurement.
{"formula": "Ca2AlGe", "space_group": "Amm2", "property": "orbital make-up of the electronic states", "method": {"name": "r²SCAN, with Löwdin's projections of the states", "program": "our DFT code", "known_error": "In our tests on 61 crystals, our DFT code and VASP agreed within 0.05 eV on a centre and 1 point on a share nine times in ten, but another choice of orbitals often changes a share by 10 to 60% of itself, and typically moves a centre by 0.1 eV, or by 0.3 for an early metal's d and 0.7 for a metal's p."}, "notes": ["Our DFT code projects the states on free atoms' orbitals, made orthogonal by Löwdin's method, and our own script averages over energy, so counts and shares are approximate.", "A shell's centre is the mean energy of the middle 80% of its filled states, over all its element's atoms, and its marks are the means around their 10% and 90% points. Its count includes its share of the bonds, so a formally empty shell has one too.", "Energies are from the Fermi level, and states are counted down to −17 eV. A shell may have gaps between its marks, so its centre is a mean and needn't be a level. Weight in a distant band can pull a mark far out, and the centre too.", "Densities of states are of both spins, and are converged to about 5%, except beside narrow peaks and in dips. Those at the Fermi level are averaged over about 0.1 eV, so beside a steep edge they take in its tail.", "The rest of the states lies in shells that aren't named, such as most elements' outer s, or in no orbital, as between the atoms. Most metals' empty p shells aren't projected on, so their neighbours' counts and shares take in part of that weight.", "The empty d shell of Ca is projected on for the shares, and not for the counts.", "The d shell of Ca is wide enough to take in part of the neighbours' states, so its weight at the Fermi level can be too high."], "values": {"filled_shells": {"Al 3p": {"electrons_per_atom": 2.8, "centre_eV": -1.85, "lower_mark_eV": -6.4, "upper_mark_eV": -0.4}, "Ge 4s": {"electrons_per_atom": 1.5, "centre_eV": -8.24, "lower_mark_eV": -9.2, "upper_mark_eV": -4.0}, "Ge 4p": {"electrons_per_atom": 3.8, "centre_eV": -2.02, "lower_mark_eV": -4.6, "upper_mark_eV": -0.7}}, "states_at_the_fermi_level_per_eV_per_atom": 0.28, "mean_states_per_eV_per_atom_in_ranges_from_the_fermi_level": {"−1.5 to 0 eV": 0.62, "−0.3 to 0 eV": 0.34, "0 to 0.3 eV": 0.27, "0 to 1.5 eV": 0.46}, "shares_at_the_fermi_level_percent": {"Ca 3d": 44, "Al 3p": 33, "Ge 4p": 17, "the rest": 6}, "states_at_the_fermi_level_per_eV_per_atom_of_its_element": {"Ca 3d": 0.25, "Al 3p": 0.37, "Ge 4s": 0.002, "Ge 4p": 0.18}}, "structure": {"cell": {"a": 4.161, "b": 4.514, "c": 11.213}, "sites": [["Ca", "2a", 0, 0, 0], ["Ca", "2b", 0.5, 0, 0.2826], ["Al", "2a", 0, 0, 0.7033], ["Ge", "2b", 0.5, 0, 0.5677]], "relaxed_in": "r²SCAN", "starting_structure": "a calculated one from the Open Quantum Materials Database"}, "ground_state": {"method": "r²SCAN", "program": "our DFT code", "energy_above_hull_meV_per_atom": 32, "magnetic_order": "none"}, "notes_on_the_results": {"notes": ["Within 1.5 eV of the Fermi level the density of states, per eV and atom and averaged over about 0.1 eV, is highest (1.18) at −1.00 eV. It stays above half of that from −1.38 to −0.73 eV. Within 1.5 eV of the Fermi level it is lowest (0.26) at +0.10 eV."]}, "run_times": {"this_property": ["Our DFT code, r²SCAN single point with density of states, 2 runs (4 atoms, 9×9×9 k-mesh, 16×16×16 k-mesh for the density of states): 19 to 20 s each on 16 vCPUs (AMD EPYC).", "Of these, the runs added for the analysis of the shells (methods run: r²SCAN) used 5.1 vCPU-minutes.", "Of these, the runs added for the analysis of the Fermi level (methods run: r²SCAN) used 5.3 vCPU-minutes.", "A calculation may also rest on runs that weren't added for it."]}}